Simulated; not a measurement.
{"formula": "FePt2Cu", "space_group": "Pmmm", "property": "plasma frequency and Fermi velocity", "method": {"name": "r²SCAN", "program": "The DFT code and BoltzTraP2 26.3.1", "known_error": "In our tests on 28 metals, its plasma frequencies missed the measured ones by 13% in the median and were mostly too high, most of all in the magnets Fe and FeSn, at 1.7 and 2.6 times the measured."}, "notes": ["BoltzTraP2 interpolated the bands from 567 irreducible k-points. The sums over the Fermi surface are at 300 K, without spin–orbit coupling. The plasma frequency is Drude's, unscreened. All electrons are taken to have one mean free path λ, which isn't calculated. Correlations that make electrons heavier are left out.", "These are the figures of the magnetic order that is given, and can change much with that order.", "The remaining notes are on the crystal's structure and ground state.", "r²SCAN puts the magnetic metals Cr, Fe and Co too low in energy beside many of their compounds, so one that has been made can seem unstable, most of all where that element is among its competing phases.", "r²SCAN can give a metal moments that are too large, or that the real one lacks, and can choose the wrong order."], "caution": "The crystal's structure or ground state is in some doubt; see the notes after the results.", "values": {"plasma_frequency_eV": 6.42, "rms_fermi_velocity_1e5_m_per_s": 6.81, "resistivity_times_mean_free_path_1e-16_ohm_m2": 9.26, "lowest_plasma_frequency_eV": 5.64, "highest_plasma_frequency_eV": 7.17, "resistivity_times_mean_free_path_along_best_axis_1e-16_ohm_m2": 6.57, "resistivity_times_mean_free_path_along_worst_axis_1e-16_ohm_m2": 13.2, "spin_polarisation_of_current_percent": 34}, "structure": {"cell": {"a": 2.77, "b": 3.555, "c": 5.562}, "sites": [["Fe", "1a", 0, 0, 0], ["Pt", "2t", 0.5, 0.5, 0.2511], ["Cu", "1c", 0, 0, 0.5]], "relaxed_in": "r²SCAN", "starting_structure": "a calculated one from the Alexandria database"}, "ground_state": {"method": "r²SCAN", "program": "dft", "energy_above_hull_meV_per_atom": 16, "magnetic_order": "ferromagnetic"}, "notes_on_the_results": {"notes": ["The plasma frequency is 7.17 eV along a, 6.36 along b and 5.64 along c, with a root mean square of 6.42.", "The resistivity times λ is 6.57 × 10⁻¹⁶ Ω m² along a, 10.4 along b and 13.2 along c, with a harmonic mean of 9.26.", "The mean plasma frequency is 5.25 eV for the majority spin and 3.69 eV for the minority spin, which add in squares. In these sums the two spins have 0.14 and 0.33 states per eV and atom, with root-mean-square velocities of 10.2 and 4.67 × 10⁵ m/s. With one relaxation time, the current's spin polarisation is 34%, in favour of the majority spin.", "The remaining notes are on the crystal's structure and ground state.", "The crystal lies 16 meV per atom above another structure of this formula, one from OQMD in space group I4/mmm."]}, "run_times": {"this_property": ["r²SCAN single point with band energies, 3 runs (4 atoms, 3,808 k-points, spin-polarised): from 15 s (bands at 230 k-points) to 19 s (bands at 567 k-points) on 16 vCPUs (AMD EPYC), summing to 51 s.", "BoltzTraP2, band interpolation and Boltzmann transport, 2 runs (4 atoms, 10 bands): 16 s (567 irreducible k-points) and 19 s (230 irreducible k-points) on 4 vCPUs (Intel Xeon).", "Together these used 16 vCPU-minutes."]}}